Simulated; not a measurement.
{"formula": "CaB4S7", "space_group": "Pmn2_1", "property": "point defect", "of": {"defect": "interstitial H"}, "method": {"name": "HSE06 supercell at one k-point, with the atoms held where r²SCAN left them after a search in PBEsol, and corrected for its size", "program": "VASP 6.6.1, with our DFT code for the band gap and the permittivities, and pydefect 0.10.1 for the correction", "known_error": "Hydrogen's levels were 0.09 eV from measured ones on average in eight semiconductors, though in wide gaps it came out deep where a shallow state is also seen."}, "notes": ["Charges from +1 to −1 were calculated, in a supercell of 96 atoms whose images lie 10.9 Å apart. There, at one mean-value k-point, away from Γ, VASP relaxed eleven defect structures with PBEsol, and then, with r²SCAN, the best at each charge that the defect held. A relaxation stops, often at its first step in the second functional, once it is predicted to gain under 4 meV more in the first or 8 meV in the second, and that gain is counted. One that runs out of steps may have up to 50 meV left. The size correction (after Kumagai and Oba) uses a static permittivity of 11.1 to 17.9 by axis.", "Only its likeliest places were calculated, so a lower one may have been missed. Only the nearest neighbours are listed, so longer bonds may be left out.", "The remaining notes are on the crystal's structure and ground state.", "The gap in r²SCAN is typically 20 to 30% too narrow, by our tests."], "caution": "Some of these results are doubtful; see the notes after them.", "values": {"host_band_gap_eV": 3.77, "stable_charges": [1, -1], "transition_levels": [{"charges": "+1/-1", "above_valence_band_eV": 1.81, "below_conduction_band_eV": 1.96}]}, "structure": {"cell": {"a": 13.165, "b": 5.469, "c": 5.27}, "sites": [["Ca", "2a", 0, 0.1569, 0], ["B", "4b", 0.1228, 0.6694, 0.3721], ["B", "4b", 0.2475, 0.1744, 0.389], ["S", "2a", 0, 0.8238, 0.4878], ["S", "4b", 0.1232, 0.3328, 0.4668], ["S", "4b", 0.1255, 0.7124, 1.0106], ["S", "4b", 0.2402, 0.8385, 0.5111]], "relaxed_in": "r²SCAN", "starting_structure": "a calculated one from the Alexandria database"}, "ground_state": {"method": "r²SCAN", "program": "our DFT code", "energy_above_hull_meV_per_atom": 43, "magnetic_order": "none"}, "notes_on_the_results": {"notes": ["VASP then ran HSE06 on four of the defect's structures and on the perfect cell, with the atoms held. Those are the states that were stable in r²SCAN or might become so, and the hybrid hasn't tested any other charge. The valence-band top is the perfect cell's highest level, moved by r²SCAN's step from its k-point to the true top, and the gap of 3.8 eV is HSE06's by our DFT code.", "As the Fermi level rises through the gap, the defect's charge goes from +1 to −1. (+1/−1) lies 1.81 eV above the valence-band top and 1.96 eV below the conduction-band bottom. It takes more than one electron at once (negative U), and there the charge 0 lies 1.13 eV higher.", "Counting from the valence-band top, the study from r²SCAN's energies, in the same gap, has (+1/−1) at 1.81 eV.", "At a charge of +1, it has 1 S at 1.35 Å. At a charge of −1, it has 1 B at 1.17 Å, and one B atom has moved 0.9 Å towards it.", "HSE06 often makes so wide a gap too narrow, by a few tenths of an eV or, in the widest, by over 2 eV, so levels may lie further from one edge or both than is given, and one just inside the true gap may be missed."]}, "run_times": {"this_property": ["Our DFT code, r²SCAN single point (24 atoms, 36 k-points): 22 s on 4 vCPUs (Intel Xeon).", "Our DFT code, HSE06 single point with band energies (24 atoms, 18 k-points, bands at 6 k-points): 99 s on 16 vCPUs (AMD EPYC).", "Our DFT code, r²SCAN single point with band energies (24 atoms, 64 k-points, bands at 4 k-points): 52 s on 4 vCPUs (Intel Xeon).", "Our DFT code, r²SCAN DFPT Γ-point phonons, permittivity and Born charges with their ground state (24 atoms, 36 k-points, further k-points of its own for the field's response): 71 s on 16 vCPUs (AMD EPYC).", "Our DFT code, r²SCAN DFPT Γ-point phonons with their ground state (24 atoms, 100 k-points): 90 s on 16 vCPUs (AMD EPYC).", "pydefect, finite-size charge corrections, 20 runs: 2 to 9 s each on 4 vCPUs (AMD EPYC), summing to 80 s.", "Its runs, timed or not, include those on the perfect crystal, and the semilocal search for the defect's structures."]}}